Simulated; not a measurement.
{"formula": "PoO2", "space_group": "Fm-3m", "property": "point defect", "of": {"defect": "Cl on O's site"}, "method": {"name": "r²SCAN supercell at one k-point, searched from several starting structures in PBEsol, relaxed in VASP, given its energies by single points in our DFT code, corrected for its size, and set against HSE06's band edges", "program": "VASP 6.6.1 for the supercells' structures, with our DFT code for their energies, our DFT code for the band edges and the permittivity, and pydefect 0.10.1 for the correction", "known_error": "Twenty donors' levels were 0.15 eV from measured ones on average, but the seven deeper than 0.1 eV were 0.4 off and the worst 1.4; formation energies were 0.5 eV off for Schottky and Frenkel pairs, nearly all in halides, and a like calculation of neutral oxygen vacancies was 0.8 eV off. All those tests but the oxygen vacancies' had VASP's energies for the supercells, and not our DFT code's. The cells weren't relaxed again in our DFT code, which would usually change the energies only slightly."}, "notes": ["Only the nearest neighbours are listed, so longer bonds may be left out. In such a compound of Po, HSE06's gap may be too wide as well as too narrow, and the levels' depths err with it. The edges' error also passes into the formation energies of charged states, and of those with a shallow or localised carrier.", "The remaining notes are on the crystal's structure and ground state.", "A real form can lie above another if it is made at high pressure or temperature. DFT can also misrank two forms, as r²SCAN puts rutile above anatase, and hcp Co above bcc.", "Nearly all the compounds of Po from which the hull is built are copies of like elements' compounds, so a missing competing phase is likelier than usual.", "Without spin–orbit coupling, the gap in r²SCAN of a compound of Pb, Bi or Po can be far wider than the real one, as it is in PbTe and Bi₂Te₃.", "With spin–orbit coupling a gap in r²SCAN is usually too narrow, so it needn't be nearer the real one than the gap without."], "caution": "Some of these results are doubtful; see the notes after them.", "structure": {"cell": {"a": 5.453}, "sites": [["Po", "4a", 0, 0, 0], ["O", "8c", 0.25, 0.25, 0.25]], "relaxed_in": "r²SCAN", "starting_structure": "a measured one from the Crystallography Open Database"}, "values": {"host_band_gap_eV": 2.58, "stable_charges": [1, 0], "further_charges_may_be_stable": true, "transition_levels": [{"charges": "+1/0", "above_valence_band_eV": 2.58, "below_conduction_band_eV": 0.0, "kind": "shallow donor"}], "formation_energy_with_fermi_level_at_valence_band_top_eV": {"+1": 0.41, "0": 3.0}, "formation_energy_with_fermi_level_in_mid_gap_eV": 1.71, "growth_for_these_energies": {"favours_the_defect": "most", "chemical_potentials_from_elements_at_0_K_eV": {"Cl": -1.79, "O": -1.52}, "in_equilibrium_with": ["elemental Po", "solid Po₆O₁₁Cl₂ (structure by analogy)"]}}, "ground_state": {"method": "r²SCAN", "program": "our DFT code", "energy_above_hull_meV_per_atom": 73, "magnetic_order": "none"}, "notes_on_the_results": {"notes": ["Charges from +1 to −1 were calculated, in a supercell of 60 atoms whose images lie 10.2 Å apart. There, at one mean-value k-point, away from Γ, VASP relaxed ten defect structures with PBEsol, and then, with r²SCAN, the best at each charge that the defect held. A relaxation stops, often at its first step in the second functional, once it is predicted to gain under 4 meV more in the first or 8 meV in the second, and that gain is counted. One that runs out of steps may have up to 50 meV left. The size correction (after Kumagai and Oba) uses a static permittivity of over 200.", "Aligned by the mean electrostatic potential, HSE06's valence-band top lies 0.51 eV below r²SCAN's, and its conduction-band bottom 0.13 eV above r²SCAN's, whose gap is 1.94 eV with the supercell's settings. These values leave out spin–orbit coupling, which narrows the ground state's gap by 0.62 eV. Unless it is said below, a deep level stays put while those edges move, so its depth changes by that edge's shift.", "The formation energies and levels are from single points in our DFT code with r²SCAN, at the same k-point, on the structures that VASP relaxed: the perfect cell's and the defect's at a charge of +1. The elements' energies are our DFT code's too, as the chemical potentials are. The structures, the spins, the orbitals that decide which states count and the band masses are VASP's. So are r²SCAN's own gap and band edges above.", "The level (+1/0) is shallow: no deeper state of its electron was found by a search that began in PBEsol, and a hydrogen-like model with a calculated band mass of 0.32 free-electron masses binds it by under 0.01 eV.", "At a charge of +1, it has 4 Po at 2.68 Å and 6 O at 2.85 to 2.92 Å, where O had 4 Po at 2.36 Å and 6 O at 2.73 Å.", "At a charge of −1 the extra electrons spread widely from each of the search's usual starting structures that settled in PBEsol, whose conduction band lies too low. So four distorted starting structures were relaxed again at a k-point where that band lies 0.81 eV higher. None gave a settled structure with those electrons localised in the gap. A DX centre isn't ruled out.", "Cl₂ and O₂ are taken as no richer than at 1000 K and 1 bar, and all else is at 0 K. The supercell's shape and volume were held, and the strain around this Cl reaches its images, so the formation energies may be too high or too low.", "The remaining notes are on the crystal's structure and ground state.", "Its volume ends 9% smaller than in the measured structure from which it began, which is beyond the usual error.", "The crystal lies 73 meV per atom above another structure of this formula, one built by analogy with a form of TeO₂, in space group Pbca."]}, "run_times": {"this_property": ["Our DFT code, r²SCAN single point, 3 runs: from 2 s (3 atoms, 6×6×6 k-mesh) to 48 s (60 atoms, 1 k-point) on 4 vCPUs, summing to 95 s.", "Our DFT code, HSE06 single point with band energies (3 atoms, 6×6×6 k-mesh, bands at 2 k-points): 9 s on 16 vCPUs (AMD EPYC).", "Our DFT code, r²SCAN single point with band energies (3 atoms, 432 k-points, bands at 4 k-points): 2 s on 4 vCPUs (AMD EPYC).", "Our DFT code, r²SCAN DFPT Γ-point phonons, permittivity and Born charges with their ground state (3 atoms, 6×6×6 k-mesh, 6×6×6 k-mesh for the field's response in a reduced basis, 10×10×10 k-mesh for the sum of the electric susceptibility): 22 s on 4 vCPUs (Intel Xeon 6975P-C).", "Our DFT code, r²SCAN DFPT Γ-point phonons with their ground state (3 atoms, 1,024 k-points): 1.9 min on 4 vCPUs (AMD EPYC 7R43).", "pydefect, finite-size charge corrections, 9 runs: 2 to 3 s each on 4 vCPUs (AMD EPYC), summing to 19 s.", "Its runs, timed or not, include those on the perfect crystal, and any on an element, but not those behind its hull of competing phases."]}}